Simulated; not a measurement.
{"material": "amorphous SiO₂/largely crystalline HfO₂ with an oxide layer of Te", "family": "dipole layers between amorphous silica and largely crystalline hafnia", "design": {"dopant": "Te", "codopant": null, "share": 50}, "added_cations_1e14_per_cm2": {"Te": 7.26}, "method": "Learned potentials made this structure. NEP89 quenched the two films, and PET-MAD relaxed them, and then, with every mass set to 25 u, melted the middle of the stack at 5000 K, held it at 3200 K for 4.5 ps, cooled it to 1400 K in 9 ps and then to 100 K, and relaxed it. r²SCAN at 500 eV (PAW, Γ point, dipole correction) then relaxed it for up to 12 steps, towards 0.12 eV/Å. Atoms tagged 0 stayed where the potentials put them, and those tagged 2 moved as one body. The undoped stacks' and crystalline oxides' values were calculated beforehand in the DFT code, with the same PAW files. A threshold shift is the vacuum step of a blank, which is the same stack with a layer of HfO₂, less this stack's.", "check_against_measurements": "This method missed its check: for six elements, differences between mean shifts were 0.32 V off, where 0.25 was allowed and predicting no change gives 0.44. That supports a large change's direction, and not its size. The other quantities are unchecked. No measured shift was compared for Te.", "limits": "There is no silicon channel, gate metal or fixed charge, and the layer was put at the interface by hand. The potentials have no explicit long-range electrostatics. PET-MAD's energies favour large dipoles more than r²SCAN's do, so it probably exaggerates differences between layers. The slab's free faces can set its gap. The melt's height is fixed by an assumed volume for each oxide, which the added thickness mostly repeats.", "note": "This is one small glass. Its step scatters from glass to glass by 0.6 to 1.2 V, depending on the layer, so only the mean of many is a prediction. A state's shares are as the DFT code divides it among the atoms, and another division would give other shares.", "zero_of_the_shifts": "The blank only adds HfO₂ to HfO₂, which should shift nothing, yet its vacuum step lies 0.26 ± 0.05 V from that of the stack with no layer, for an unknown cause. So the zero of these shifts is unsure by about that much, and those from the blank were mostly more negative than the measured ones.", "threshold_shift_of_all_cells_V": {"mean": -0.907, "standard_error": 0.072, "cells": 128, "mean_from_the_stack_with_no_layer": -0.642}, "r2SCAN": {"vacuum_step_hafnia_less_silica_eV": -1.785, "slab_gap_eV": 3.346, "highest_filled_state_shares": {"O": 0.79, "Si": 0.03, "Hf": 0.0, "Te": 0.17}, "lowest_empty_state_shares": {"O": 0.43, "Si": 0.01, "Hf": 0.12, "Te": 0.45}, "threshold_shift_V": 0.105, "largest_force_left_eV_per_angstrom": 0.131, "dopants": {"Te": {"effective_coordination_number": 3.37, "oxygen_bond_angstrom": 1.942, "share_of_its_oxygens_on_Si": 0.46, "share_of_its_oxygens_on_Hf": 0.25}}, "Si_O_Si_bridges": 40, "oxygens_on_one_Si": 16, "O_O_bonds": 0}, "structure_from_the_learned_potentials": {"cell_angstrom": [10.5, 10.5, 30.0], "elements": "O O Si O O Si O Si Si O O O Si O O O O O O O O O O Si O O O O O Si Si O Si Si O O O O Si O O O O Si Si O Si Si Si O O Si Si O Si O O O Si O O O Si O Si O O Si O O O Si O O Hf O O O Hf O Hf O O O O O O Hf O O Hf O O O O O Hf O Hf O Hf O Hf O Hf Hf O Hf Hf Hf O Hf O O Hf O O Hf O Hf O Hf O O O O O O O O Hf Hf O Hf O O O O Hf O Hf O O O O Te Te O Te Te O Te O O O O Te O Te Te O O O O O O O O", "tags": "101110010000011110111100011001100101111000100010100000101101001000011010121221211211122112111121122211222212222121212122112212211112111222211212111111111111111111111111", "positions_angstrom": [[5.229, 3.17, 14.154], [4.267, 9.809, 8.709], [1.382, 0.921, 11.377], [1.379, 2.249, 12.287], [10.4, 0.823, 10.674], [1.011, 0.326, 6.662], [6.202, 9.382, 6.789], [6.972, 1.137, 17.507], [4.406, 6.244, 7.131], [1.91, 1.123, 5.56], [3.037, 5.492, 7.521], [6.726, 3.792, 5.101], [10.164, 8.204, 6.549], [1.207, 6.5, 9.83], [1.677, 10.128, 12.328], [4.867, 8.808, 14.801], [7.899, 1.05, 11.27], [7.624, 4.59, 7.519], [3.27, 7.804, 12.72], [2.44, 9.071, 15.454], [5.268, 5.882, 14.74], [2.493, 0.923, 10.179], [8.337, 10.475, 7.779], [10.288, 6.881, 9.091], [7.386, 8.302, 8.828], [1.964, 4.04, 9.295], [7.663, 8.809, 11.442], [5.408, 3.419, 7.383], [9.9, 5.67, 8.085], [2.866, 9.104, 11.853], [5.862, 4.672, 13.939], [10.489, 1.35, 7.367], [3.357, 1.663, 6.087], [2.141, 5.264, 10.373], [8.288, 2.269, 6.448], [1.383, 4.777, 11.747], [3.768, 5.533, 10.596], [0.081, 9.561, 19.406], [7.622, 7.672, 10.289], [9.252, 4.658, 5.597], [2.946, 2.609, 7.368], [0.332, 9.541, 5.936], [10.28, 3.877, 13.724], [2.288, 4.052, 7.697], [7.985, 3.82, 6.129], [8.599, 2.178, 9.083], [9.138, 1.869, 10.576], [4.647, 9.438, 7.168], [2.77, 10.107, 9.241], [0.233, 6.815, 5.914], [1.908, 10.267, 7.886], [6.268, 4.406, 8.372], [8.918, 1.454, 7.686], [4.84, 5.424, 5.765], [1.806, 5.826, 17.977], [10.433, 8.205, 8.163], [2.509, 8.867, 10.27], [6.137, 4.14, 9.952], [7.622, 9.087, 7.443], [9.1, 6.978, 10.204], [4.16, 0.255, 6.315], [5.475, 5.844, 8.339], [0.429, 3.571, 12.245], [4.175, 7.852, 6.921], [10.364, 5.351, 6.553], [8.543, 8.26, 6.39], [1.026, 4.237, 6.696], [5.411, 5.353, 10.846], [7.539, 4.426, 14.205], [4.233, 2.712, 5.171], [9.656, 3.247, 11.259], [5.255, 3.833, 5.786], [3.824, 0.965, 17.256], [6.614, 0.753, 24.838], [6.751, 2.392, 20.727], [6.617, 4.252, 24.848], [1.363, 0.751, 24.839], [0.363, 2.364, 19.165], [2.658, 9.493, 24.47], [9.048, 7.577, 17.697], [6.824, 6.12, 20.745], [9.384, 2.501, 23.079], [0.269, 0.819, 21.269], [3.088, 6.037, 18.964], [8.004, 7.837, 21.172], [9.056, 7.753, 24.891], [6.662, 5.999, 22.887], [4.194, 7.765, 19.417], [6.094, 1.6, 18.855], [6.659, 9.502, 22.881], [1.826, 5.861, 20.883], [2.768, 0.743, 20.862], [5.987, 4.257, 21.061], [5.417, 7.716, 21.222], [6.663, 2.509, 22.885], [6.424, 2.213, 16.34], [9.759, 4.269, 19.078], [1.411, 5.997, 22.887], [2.661, 2.496, 24.473], [6.615, 7.754, 24.84], [6.81, 9.478, 20.778], [8.001, 0.664, 20.922], [7.91, 9.499, 24.465], [4.131, 9.495, 23.079], [10.497, 0.75, 23.365], [7.911, 2.499, 24.469], [5.422, 0.757, 21.178], [7.911, 6.0, 24.472], [2.66, 5.994, 24.474], [10.496, 7.75, 23.366], [3.804, 7.747, 24.897], [4.164, 0.592, 19.336], [3.809, 4.245, 24.899], [6.155, 6.867, 18.974], [5.245, 7.747, 23.369], [0.286, 7.72, 21.251], [4.133, 5.997, 23.086], [9.434, 7.744, 19.724], [1.363, 7.746, 24.842], [10.5, 4.25, 23.369], [4.568, 7.863, 17.218], [9.485, 0.835, 19.568], [9.055, 0.747, 24.89], [9.382, 9.501, 23.074], [2.79, 7.698, 20.942], [3.803, 0.742, 24.892], [1.413, 2.506, 22.886], [5.662, 4.89, 12.346], [0.281, 4.281, 21.084], [9.153, 4.878, 17.26], [6.794, 8.319, 17.562], [5.25, 4.249, 23.373], [1.488, 4.254, 17.687], [1.709, 2.565, 20.793], [2.83, 4.21, 21.114], [4.136, 2.499, 23.086], [1.409, 9.498, 22.883], [9.059, 4.248, 24.893], [5.245, 0.747, 23.367], [8.421, 2.981, 19.858], [1.617, 9.487, 20.759], [1.366, 4.249, 24.847], [8.013, 9.24, 19.11], [9.383, 6.0, 23.083], [6.362, 6.699, 10.668], [3.593, 7.468, 15.593], [5.324, 8.508, 12.997], [6.605, 10.188, 16.907], [4.75, 1.832, 15.432], [2.254, 2.379, 17.349], [7.37, 7.268, 15.918], [8.816, 3.114, 14.783], [2.947, 9.424, 19.126], [0.59, 6.121, 19.106], [8.616, 5.757, 19.911], [3.55, 3.225, 16.143], [8.266, 10.288, 12.674], [8.369, 1.674, 13.727], [9.152, 6.6, 16.054], [0.728, 9.504, 16.261], [4.344, 9.883, 12.028], [0.526, 0.618, 15.428], [8.546, 1.258, 17.786], [1.762, 6.808, 16.746], [6.581, 10.12, 13.458], [5.456, 9.436, 19.225], [3.072, 2.487, 19.082], [10.006, 8.393, 15.268]]}, "structure_after_r2SCAN": {"cell_angstrom": [10.5, 10.5, 30.0], "elements": "O O Si O O Si O Si Si O O O Si O O O O O O O O O O Si O O O O O Si Si O Si Si O O O O Si O O O O Si Si O Si Si Si O O Si Si O Si O O O Si O O O Si O Si O O Si O O O Si O O Hf O O O Hf O Hf O O O O O O Hf O O Hf O O O O O Hf O Hf O Hf O Hf O Hf Hf O Hf Hf Hf O Hf O O Hf O O Hf O Hf O Hf O O O O O O O O Hf Hf O Hf O O O O Hf O Hf O O O O Te Te O Te Te O Te O O O O Te O Te Te O O O O O O O O", "tags": "101110010000011110111100011001100101111000100010100000101101001000011010121221211211122112111121122211222212222121212122112212211112111222211212111111111111111111111111", "positions_angstrom": [[4.874, 3.736, 14.371], [4.267, 9.809, 8.709], [1.312, 0.929, 11.363], [1.303, 2.26, 12.278], [10.334, 0.821, 10.666], [1.011, 0.326, 6.662], [6.202, 9.382, 6.789], [6.408, 1.824, 17.792], [4.406, 6.244, 7.131], [1.91, 1.123, 5.56], [3.037, 5.492, 7.521], [6.726, 3.792, 5.101], [10.164, 8.204, 6.549], [1.21, 6.504, 9.813], [1.578, 10.136, 12.313], [4.475, 9.119, 14.872], [7.821, 1.081, 11.297], [7.624, 4.59, 7.519], [3.093, 7.829, 12.818], [1.96, 9.643, 15.512], [5.31, 6.422, 14.382], [2.444, 0.924, 10.179], [8.337, 10.475, 7.779], [10.288, 6.881, 9.091], [7.386, 8.302, 8.828], [1.968, 4.039, 9.292], [7.693, 8.829, 11.468], [5.408, 3.419, 7.383], [9.9, 5.67, 8.085], [2.794, 9.128, 11.876], [5.807, 5.003, 13.883], [10.489, 1.35, 7.367], [3.357, 1.663, 6.087], [2.133, 5.268, 10.366], [8.288, 2.269, 6.448], [1.348, 4.78, 11.724], [3.756, 5.558, 10.582], [-0.52, 10.282, 19.686], [7.624, 7.701, 10.307], [9.252, 4.658, 5.597], [2.946, 2.609, 7.368], [0.332, 9.541, 5.936], [10.193, 3.95, 13.677], [2.288, 4.052, 7.697], [7.985, 3.82, 6.129], [8.599, 2.178, 9.083], [9.071, 1.863, 10.594], [4.647, 9.438, 7.168], [2.765, 10.109, 9.251], [0.233, 6.815, 5.914], [1.908, 10.267, 7.886], [6.268, 4.406, 8.372], [8.918, 1.454, 7.686], [4.84, 5.424, 5.765], [1.315, 6.517, 18.237], [10.433, 8.205, 8.163], [2.485, 8.872, 10.278], [6.134, 4.148, 9.944], [7.622, 9.087, 7.443], [9.099, 6.99, 10.202], [4.16, 0.255, 6.315], [5.475, 5.844, 8.339], [0.367, 3.595, 12.221], [4.175, 7.852, 6.921], [10.364, 5.351, 6.553], [8.543, 8.26, 6.39], [1.026, 4.237, 6.696], [5.406, 5.378, 10.809], [7.404, 4.65, 14.296], [4.233, 2.712, 5.171], [9.596, 3.253, 11.25], [5.255, 3.833, 5.786], [3.252, 1.644, 17.526], [6.007, 1.467, 25.118], [6.127, 3.096, 21.017], [6.01, 4.967, 25.128], [0.756, 1.465, 25.119], [-0.231, 3.129, 19.452], [2.051, 10.208, 24.75], [8.496, 8.268, 17.959], [6.22, 6.841, 21.033], [8.777, 3.215, 23.359], [-0.321, 1.541, 21.545], [2.554, 6.736, 19.28], [7.404, 8.559, 21.457], [8.448, 8.467, 25.171], [6.055, 6.714, 23.167], [3.592, 8.483, 19.712], [5.524, 2.278, 19.138], [6.052, 10.217, 23.161], [1.231, 6.58, 21.161], [2.175, 1.465, 21.122], [5.388, 4.972, 21.35], [4.814, 8.432, 21.506], [6.056, 3.224, 23.165], [5.889, 2.896, 16.638], [9.134, 4.964, 19.444], [0.804, 6.711, 23.167], [2.054, 3.211, 24.752], [6.008, 8.468, 25.12], [6.207, 10.198, 21.061], [7.399, 1.371, 21.204], [7.303, 10.214, 24.745], [3.524, 10.21, 23.359], [9.89, 1.465, 23.645], [7.304, 3.213, 24.749], [4.814, 1.467, 21.456], [7.304, 6.714, 24.752], [2.052, 6.709, 24.754], [9.889, 8.464, 23.646], [3.197, 8.461, 25.177], [3.566, 1.291, 19.584], [3.202, 4.959, 25.179], [5.551, 7.58, 19.268], [4.638, 8.461, 23.649], [-0.31, 8.416, 21.505], [3.526, 6.712, 23.366], [8.824, 8.467, 19.994], [0.755, 8.461, 25.122], [9.893, 4.964, 23.649], [3.994, 8.628, 17.47], [8.896, 1.568, 19.866], [8.448, 1.462, 25.17], [8.775, 10.215, 23.353], [2.194, 8.418, 21.238], [3.196, 1.456, 25.172], [0.806, 3.221, 23.166], [5.659, 4.858, 12.289], [-0.333, 5.008, 21.385], [8.562, 5.564, 17.609], [6.201, 9.015, 17.857], [4.643, 4.964, 23.653], [1.139, 4.988, 17.751], [1.122, 3.269, 21.061], [2.219, 4.919, 21.38], [3.528, 3.214, 23.365], [0.802, 10.212, 23.163], [8.452, 4.962, 25.173], [4.638, 1.462, 23.647], [7.808, 3.674, 20.177], [1.018, 10.203, 21.032], [0.759, 4.964, 25.127], [7.406, 9.929, 19.39], [8.776, 6.714, 23.363], [6.358, 6.727, 10.675], [3.071, 8.125, 15.86], [5.091, 8.419, 13.208], [6.03, 10.878, 17.178], [4.325, 2.471, 15.634], [1.796, 3.106, 17.527], [6.716, 7.764, 16.34], [8.706, 3.272, 14.748], [2.347, 10.128, 19.412], [0.06, 6.722, 19.344], [8.021, 6.484, 20.223], [3.123, 3.856, 16.313], [8.13, 10.304, 12.716], [8.039, 1.905, 13.768], [8.498, 7.144, 16.406], [0.205, 10.138, 16.349], [4.26, 9.843, 12.086], [0.008, 1.19, 15.412], [7.981, 1.94, 18.083], [1.299, 7.615, 17.093], [6.517, 10.095, 13.554], [4.862, 10.141, 19.503], [2.48, 3.193, 19.314], [9.499, 8.987, 15.478]]}, "run_times": ["melt and quench of 2 cells with the learned potential PET-MAD, 64 runs (168 atoms): 2,813 to 6,024 s each on 4 vCPUs (AMD EPYC, Intel Xeon).", "r²SCAN relaxation, 128 runs (168 atoms): 122 to 810 s each on 16 vCPUs (AMD EPYC, Intel Xeon).", "HSE06 single point, 4 runs (168 atoms): 427 to 714 s each on 16 vCPUs (AMD EPYC, Intel Xeon)."]}